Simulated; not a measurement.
{"formula": "HgTiO3", "space_group": "R-3c", "property": "effective masses", "method": {"name": "r²SCAN without spin–orbit coupling or phonons, as the bare bands' conductivity masses, averaged over each edge's carriers at 300 K", "program": "The DFT code and BoltzTraP2 26.3.1", "known_error": "In our tests against HSE06 with spin–orbit coupling, r²SCAN's mean masses were 8% off for the electrons of 12 semiconductors and 13% off for the holes of nine, which were mostly too light."}, "notes": ["A carrier's mass is the harmonic mean over directions.", "The distance to the next band is the least at one k-point, among the states within 0.1 eV of the edge.", "Spin–orbit coupling on its heavy atoms can change the masses markedly.", "The remaining notes are on the crystal's structure and ground state.", "The measured crystal that matches it was made under high pressure, and may be only metastable at normal pressure.", "A real form can lie above another if it is made at high pressure or temperature. DFT can also misrank two forms, as r²SCAN puts rutile above anatase, and hcp Co above bcc.", "The gap in r²SCAN is typically 20 to 30% too narrow, by our tests."], "structure": {"cell": {"a": 5.385, "c": 13.64}, "sites": [["Hg", "6a", 0, 0, 0.25], ["Ti", "6b", 0, 0, 0], ["O", "18e", 0.4166, 0, 0.25]], "relaxed_in": "r²SCAN", "starting_structure": "a measured one from the Crystallography Open Database"}, "values": {"electron_mass_mₑ": 0.47, "electron_masses_by_direction_mₑ": {"in the ab plane": 0.36, "along c": 1.2}, "electron_density_of_states_mass_mₑ": 0.5, "effective_density_of_conduction_states_at_300_K_per_cm3": 8.9e+18, "conduction_bottom_at": "Γ", "distance_to_the_next_conduction_band_eV": 0.44, "hole_mass_mₑ": 2.8, "hole_masses_by_direction_mₑ": {"in the ab plane": 2.4, "along c": 3.8}, "hole_density_of_states_mass_mₑ": 5.0, "effective_density_of_valence_states_at_300_K_per_cm3": 2.8e+20, "valence_top_at": "Γ", "distance_to_the_next_valence_band_eV": 0.0}, "ground_state": {"method": "r²SCAN", "program": "dft", "energy_above_hull_meV_per_atom": 73, "magnetic_order": "none"}, "notes_on_the_results": {"notes": ["Two bands meet at the valence top.", "The remaining notes are on the crystal's structure and ground state.", "Another structure of this formula, one built by analogy with a form of CdTiO₃, in space group R-3, lies 19 meV per atom below the crystal."]}, "run_times": {"this_property": ["r²SCAN single point with band energies, 4 runs (10 atoms, 108 k-points): from 8 s (bands at 55 k-points) to 14 s (bands at 163 k-points) on 4 vCPUs (AMD EPYC), summing to 44 s.", "r²SCAN single point with band energies, 2 runs (10 atoms, 108 k-points, bands at 320 k-points): 6 to 9 s each on 16 vCPUs (AMD EPYC).", "BoltzTraP2, band interpolation and Boltzmann transport (10 atoms, 5 bands, 327 irreducible k-points): 18 s on 4 vCPUs (AMD EPYC).", "Together these used 8.1 vCPU-minutes."]}}